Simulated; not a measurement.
{"formula": "GdIr2B2", "space_group": "Fddd", "property": "Bader charges", "method": {"name": "r²SCAN, with Bader's analysis of the density", "program": "our DFT code", "known_error": "In our tests on over 100 crystals, our DFT code's and VASP's mean charges of an element differed by 0.01 e in the median, and by about 0.3 e at most, in perchlorates, where our DFT code's match a calculation with all the electrons."}, "notes": ["A Bader charge is not an oxidation state: in a salt it's usually smaller, and in an alloy it also counts how the atoms share the space.", "Our own script averages the atoms' charges, and gives any maximum of the density on a bond between two like atoms of a non-metal or metalloid to those atoms.", "Electrons between the atoms, as in an electride, count as an atom's unless the density has a maximum there.", "The values leave out spin–orbit coupling.", "The remaining notes are on the crystal's structure and ground state.", "r²SCAN can choose the wrong magnetic order in a metal."], "structure": {"origin_choice": 2, "cell": {"a": 5.892, "b": 9.313, "c": 10.707}, "sites": [["Gd", "8a", 0.125, 0.125, 0.125], ["Ir", "16g", 0.125, 0.125, 0.4964], ["B", "16f", 0.125, 0.4449, 0.125]], "relaxed_in": "r²SCAN", "starting_structure": "a measured one from the Crystallography Open Database"}, "values": {"mean_charges_e": {"Gd": 1.72, "Ir": -0.94, "B": 0.08}, "mean_basin_volumes_Å3": {"Gd": 16.9, "Ir": 19.8, "B": 8.5}}, "ground_state": {"method": "r²SCAN", "program": "our DFT code", "energy_above_hull_meV_per_atom": 0, "magnetic_order": "ferromagnetic"}, "run_times": {"this_property": ["Our DFT code, r²SCAN single point with Bader charges (10 atoms, 672 k-points, spin-polarised): 38 s on 16 vCPUs (AMD EPYC)."]}}